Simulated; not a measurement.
{"formula": "AcCoSbO6", "space_group": "C2", "property": "magnetic ordering temperature, exchange couplings and magnons", "method": {"name": "r²SCAN+U (U = 2.3 eV on Co) fit to collinear orders' energies, with a classical Monte Carlo", "program": "The DFT code and UppASD 6.0.2", "known_error": "On oxides and fluorides with a U it was mostly too low, and came within a quarter of the measured ordering temperature for 7 of 9 in our first test but only 1 of 11 in a second, where it gave 0.1 to 2 times the measured one, and it was far too high for a ferromagnetic iodide."}, "notes": ["The couplings are from the energies of collinear orders, with the relaxed crystal held. 16 runs were made, in cells of up to 36 atoms. The k-meshes have 18 to 36 points.", "The magnons are from linear spin-wave theory without anisotropy.", "The Curie–Weiss temperature is much rougher than an ordering temperature, and can have the wrong sign where couplings compete.", "A coupling's neighbours are the number of such pairs that an atom of its first site has, on average.", "With the same couplings, quantum spins S would have mean-field and Curie–Weiss temperatures (S + 1)/S times as large as these classical ones.", "With a U the couplings and magnons may still be too strong. Classical spins order too low, which can hide that in the temperature.", "The values leave out spin–orbit coupling.", "The remaining notes are on the crystal's structure and ground state.", "The crystal's structure is within 0.1 Å of space group P312.", "In our tests on oxides, the gap in r²SCAN with a U missed measured ones by 0.5 eV on average, and was about as often too wide as too narrow.", "r²SCAN+U can choose the wrong magnetic order, or give one to a crystal that really has none.", "With a U, an order of the d orbitals can distort a crystal far more than it really does."], "caution": "The crystal's structure or ground state is in some doubt; see the notes after the results.", "values": {"neel_temperature_K": 2.2, "mean_field_temperature_K": 2.9, "curie_weiss_temperature_K": -2.0, "model_keeps_the_order": true, "magnon_bandwidth_meV": 1.8, "fastest_magnon_speed_km_per_s": 1.0, "slowest_magnon_speed_km_per_s": 0.51, "mean_spins_with_what_they_induce_μB": {"Co": 1.0}, "chief_couplings": [{"pair": "Co–Co", "distance_Å": 5.1, "neighbours": 4, "spins": "opposed", "J_meV": -0.07}, {"pair": "Co–Co", "distance_Å": 5.12, "neighbours": 2, "spins": "parallel", "J_meV": 0.03}, {"pair": "Co–Co", "distance_Å": 5.41, "neighbours": 2, "spins": "opposed", "J_meV": -0.01}, {"pair": "Co–Co", "distance_Å": 7.42, "neighbours": 2, "spins": "opposed", "J_meV": -0.16}, {"pair": "Co–Co", "distance_Å": 7.42, "neighbours": 4, "spins": "parallel", "J_meV": -0.01}, {"pair": "Co–Co", "distance_Å": 7.46, "neighbours": 4, "spins": "parallel", "J_meV": 0.02}]}, "structure": {"cell": {"a": 5.125, "b": 8.825, "c": 5.413, "beta": 90.52}, "sites": [["Co", "2a", 0, 0, 0], ["Ac", "2b", 0, 0.6685, 0.5], ["Sb", "2a", 0, 0.3368, 0], ["O", "4c", 0.118, 0.1628, 0.2017], ["O", "4c", 0.1792, 0.8652, 0.201], ["O", "4c", 0.1996, 0.4828, 0.2036]], "relaxed_in": "r²SCAN+U (U = 2.3 eV on Co)", "starting_structure": "a calculated one from the Alexandria database"}, "ground_state": {"method": "r²SCAN+U", "program": "dft", "energy_above_hull_meV_per_atom": 31, "magnetic_order": "antiferromagnetic"}, "notes_on_the_results": {"notes": ["They are fitted to E = −Σ J e·e over pairs of unit vectors, so a positive J favours parallel spins. There are 7 couplings, out to 8.8 Å, which take in those of longer bonds. Of the couplings, 1 is too small to tell from none, and taken as none. The fit has no separate term for one bond within that reach, at 7.49 Å, so its coupling is either missing or taken in by others. The fit misses the energies by 0.00 meV per spin, where those energies span 0.64 meV per spin.", "All of one atom's couplings add up to: Co +0.74 meV. In such a sum each counts as positive where it favours this order. In the model, parallel spins lie 0.63 meV per spin above this order, with the structure held.", "In the model this order is stable against every small turn, so no spiral, canting or other order lies lower.", "The remaining notes are on the crystal's structure and ground state.", "The crystal's relaxation began in space group P312 with 9 atoms in the primitive cell, and didn't keep that symmetry."]}, "run_times": {"this_property": ["r²SCAN+U single point, 2 runs (18 atoms, 36 k-points, spin-polarised): 2.5 to 2.6 min each on 4 vCPUs (Intel Xeon).", "r²SCAN+U single point, 14 runs (36 atoms, spin-polarised): from 36 s (18 k-points) to 3.8 min (3×3×3 k-mesh) on 16 vCPUs, summing to 26 min.", "UppASD, classical Heisenberg Monte Carlo temperature scan with the model's ground state and spin waves (2 spins and 18 couplings per cell, supercells of some thousands of spins): 22 s on 16 vCPUs (AMD EPYC).", "Together these used 7.4 vCPU-hours."]}}